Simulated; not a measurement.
{"formula": "Ga3O3(AsO4)", "space_group": "R3m", "property": "spin–orbit splittings at the band edges", "method": {"name": "r²SCAN with spin–orbit coupling", "program": "dft", "known_error": "In our tests on 11 semiconductors with no atom heavier than tellurium, r²SCAN's split-off energies were typically 5% under the measured ones (in Carrier and Wei, arXiv:cond-mat/0403409), while its gaps are usually too narrow, and its spin splittings have had only one test against measurement (Sakano et al., arXiv:1205.3005)."}, "notes": ["The bands, and so the gap, were made self-consistent with spin–orbit coupling, with no atom moved.", "Coordinates of k are in the reciprocal axes of the conventional cell.", "The remaining notes are on the crystal's structure and ground state.", "The gap in r²SCAN is typically 20 to 30% too narrow, by our tests."], "structure": {"cell": {"a": 8.02, "c": 6.842}, "sites": [["Ga", "9b", 0.1281, 0.8719, 0], ["As", "3a", 0, 0, 0.5887], ["O", "3a", 0, 0, 0.8407], ["O", "9b", 0.2064, 0.7936, 0.7751], ["O", "9b", 0.2168, 0.7832, 0.2048]], "relaxed_in": "r²SCAN", "starting_structure": "a calculated one, made by putting other elements into a structure from the Materials Project or the Crystallography Open Database and relaxing it with the learned potential PET-OMat"}, "values": {"r²SCAN_gap_without_the_coupling_eV": 3.42, "r²SCAN_gap_with_the_coupling_eV": 3.42, "valence_top_at": "zone-boundary point k = (0.5, 0, 0.5)", "conduction_bottom_at": "Γ", "valence_spin_splitting_meV": 0, "valence_spin_splitting_coefficient_α_eV_Å": "under 0.05", "conduction_spin_splitting_meV": 0, "conduction_spin_splitting_coefficient_α_eV_Å": "under 0.05"}, "ground_state": {"method": "r²SCAN", "program": "dft", "energy_above_hull_meV_per_atom": 16, "magnetic_order": "none"}, "notes_on_the_results": {"notes": ["Without the coupling, neither edge is a threefold level that lies clear of the other bands, so no split-off energy is given.", "Spins at the valence edge: the band's two branches lie within 1 meV of each other. Near the zone-boundary point k = (0.5, 0, 0.5) they have no splitting that is linear in k, or one with a coefficient under 0.05 eV Å. The fit gives about 0.006, which is too small to be resolved here.", "Spins at the conduction edge: the band's two branches lie within 1 meV of each other. Near Γ they have no splitting that is linear in k, or one with a coefficient under 0.05 eV Å. The fit gives about 0.008, which is too small to be resolved here."]}, "run_times": {"this_property": ["r²SCAN+SOC single point with band energies (11 atoms, 100 k-points, with a search for the band edges over many further k-points): 20 s on 16 vCPUs (AMD EPYC)."]}}